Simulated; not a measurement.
{"formula": "AuZnIn2", "space_group": "Amm2", "property": "optical response and colour of a metal", "method": {"name": "r²SCAN", "program": "dft", "known_error": "In our tests on 21 metals, its reflectance near 633 nm missed the measured one by 4 percentage points in the median, but by 19 to 28 in copper, TiN and AuAl₂, and in an earlier test by 38 in VN."}, "notes": ["The spectrum is that of independent particles, without local fields or spin–orbit coupling. The free electrons' damping isn't calculated, but taken as 0.1 eV. The transitions between bands are smeared by 0.1 eV, and their lifetimes, which would smooth peaks and dips, are left out.", "A reflectance is a flat surface's at normal incidence, and the colour is that of its mirror reflection in daylight. They and ε are means over polarisations. The film is free-standing and has that mean ε, and the sunlight is AM1.5G. The sphere is far smaller than the wavelength, and a value for a range is a mean over photon energy.", "r²SCAN puts the filled d bands of Au too high, so any transitions from them begin too low, in a true metal by some tenths of an eV.", "The lowest plasmon is taken as the first energy at which ε₁ rises through zero with an ε₂ under 2, or under 5 if that zero is sharp. The strongest peak of energy loss can lie far higher. Over 8 eV ε₁ often grazes zero, so the plasmon can be many eV wide, and another zero could have counted. Its energy hasn't been tested against measurement."], "values": {"unscreened_plasma_energy_of_free_electrons_eV": 8.28, "least_unscreened_plasma_energy_over_polarisations_eV": 7.82, "polarisation_of_plasmon_and_onset": "none, as they are those of the mean ε", "lowest_plasmon_eV": 10.86, "interband_onset_eV": null, "reflectance_percent": {"450 nm": 81, "550 nm": 84, "633 nm": 84, "650 nm": 83}, "permittivity_at_633_nm": {"ε1": -34, "ε2": 24}, "interband_ε2": {"0.5 eV": 67, "0.75 eV": 55, "1 eV": 51, "1.25 eV": 50, "1.5 eV": 38, "2 eV": 21, "3 eV": 7.2, "5 eV": 2.3}, "plasmonic_quality_−ε1/ε2_at_633_nm": 1.4, "colour_CIELAB": {"L*": 93, "a*": -1, "b*": 1, "C*": 2}, "sunlight_absorbed_by_an_opaque_piece_percent": 17, "daylight_through_a_10_nm_film_percent": 15, "width_of_hyperbolic_range_eV": 0.0, "absorption_of_a_small_sphere_in_water_um2_per_um3": {"400 to 700 nm": 7.2, "700 to 1350 nm": 2.0}, "mean_interband_ε2_from_800_to_2500_nm": 51}, "structure": {"cell": {"a": 4.263, "b": 3.893, "c": 10.016}, "sites": [["Au", "2a", 0, 0, 0], ["Zn", "2b", 0.5, 0, 0.155], ["In", "2a", 0, 0, 0.7207], ["In", "2b", 0.5, 0, 0.4268]], "relaxed_in": "r²SCAN", "starting_structure": "a calculated one from the Alexandria database"}, "ground_state": {"method": "r²SCAN", "program": "dft", "energy_above_hull_meV_per_atom": 92, "magnetic_order": "none"}, "notes_on_the_results": {"notes": ["The free electrons' plasma energy is 8.28 eV (8.4 along a, 8.5 along b and 7.8 along c). With the transitions between bands, the lowest plasmon lies at 10.86 eV, where the mean ε₁ rises through zero and ε₂, with the free electrons' part, is 0.99.", "The mean ε₂ of the transitions between bands is already over 1 at 0.3 eV, the lowest energy that is looked at, so no onset is given. A clear window, in which it stays under 1 just above the plasmon, is looked for only where the plasmon lies under 5 eV.", "At 633 nm, depending on the polarisation, it reflects 82% along a, 85% along b and 83% along c, a contrast of 3 points.", "The absorption of a small sphere of it in water has no strong, clear peak between 0.5 and 5 eV, but rises to 224 μm² per μm³ by 5 eV. The sphere's plasmon needs ε₁ near −3.5 and a small ε₂.", "The remaining notes are on the crystal's structure and ground state.", "The crystal's relaxation began in space group Pm with 4 atoms in the primitive cell, and ended within 0.03 Å of the higher symmetry of space group Amm2."]}, "run_times": {"this_property": ["r²SCAN single point with independent-particle optics (4 atoms, 700 k-points, 350-point k-mesh for the optics, 55 bands, k·p interpolation between the k-points): 82 s on 4 vCPUs (Intel Xeon)."]}}